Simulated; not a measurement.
{"material": "HfO2, as a (001) film at +1% biaxial strain", "wanted": "its permittivity, stiffness and piezoelectric constants", "series": ["Fluorite oxides, in a cell of 32 formula units, as a (001) film at +1% strain: the host changes", "HfO2, in a cell of 32 formula units, as a (001) film: the strain changes", "HfO2, in a cell of 32 formula units, as a film at +1% strain: the film's plane changes"], "method": "Plane-wave PAW DFT in our DFT code, at 0 K, in a neutral periodic cell of 32 formula units, Hf32O64, with a smooth cutoff centred at 570 eV (510 in HSE06). Structures were searched with the learned potential PET-MAD, and relaxed on the forces of r²SCAN+rVV10. The film is a bulk cell with no surfaces, whose plane is held at this strain from the same composition's stress-free polar phase (positive is tensile). It can stretch and shear out of that plane. The other phases are clamped to that plane, each in the lowest of the orientations that fit it best. One that wasn't found may last in an orientation that fits less well. Values in r²SCAN, PBEsol and LDA are each relaxed again in that functional, on its own lattice. Gaps are between the last filled and the first empty level on four k-points that include Γ, after a search for lower electronic states, and HSE06's are on the r²SCAN+rVV10 structures. Optical permittivities and Born charges are by perturbation theory, on k-points that our DFT code refines. The ions' harmonic response, the stiffness and the Berry phases are by finite differences on the k-point (¼, ¼, ¼).", "definitions": "Permittivities are relative and at fixed strain, stiffnesses are at fixed field, and piezoelectric constants are the proper ones. All are those of one domain, with no part from moving walls, hopping defects or a change of phase. Axes 1, 2 and 3 are x, y and z, which lie along or near each cell's a, b and c. In the polar phase a is the long axis, and c points along the polarisation as counted from the fluorite structure. The tetragonal phase has a cell like the fluorite's, and its fourfold axis is that of its largest shift, which is usually a. d33f is along the normal of the film, with the plane across it clamped. A mean is a third of the trace. Stiffnesses are the slopes of the stress in the strained state, and C13 is that of σ3. The effective polar frequency is that at which one vibration with all the Born charges' strength would give the ions' part of the permittivity. The shifts are means along axis 3, for a field or a strain along it, and linearity is tested only there. Coordinations are Hoppe's effective ones.", "known_errors": ["Mean errors of r²SCAN+rVV10 against measurements at room temperature, with marks that were set beforehand: monoclinic and polar fluorites' static permittivity, 17% on 4 values (mark 25%); bulk yttria-stabilised zirconia's static permittivity, 21% on 4 values (mark 20%) and 44% on 1 change with doping, which misses; doped tetragonal and cubic films' static permittivity, 41% on 6 values (mark 25%), which misses; yttria-stabilised zirconia's optical permittivity, 9% on 1 value (mark 10%).", "For HfO2 and its alloys alone, the sizes were off by these amounts: static permittivity −31 to +145% (8 values).", "For ZrO2 and its alloys alone, the sizes were off by these amounts: static permittivity −11 to +27% (6 values); optical permittivity +9% (1 value).", "Laboratories differ by up to about half on these permittivities. Stiffnesses, piezoelectric constants, strained films and uncompensated vacancies weren't checked against measurements.", "Against denser k-meshes, in one or two doped cells, the semilocal permittivities, stiffnesses and e33 moved by 0.2% at most, and the shears' e by under 2%, but the one k-point splits tetragonal HfO2's two equal principal values by up to 6%.", "In 16 polar cells VASP, along our DFT code's patterns of shifts, differed on average by 2.9% in the ions' part of ε33, 3.7% in e33 and 0.6% in C33.", "In 3 doped hafnias, the standard deviation between two or three quasi-random arrangements was 0 to 2% in the monoclinic phase's mean static permittivity, 1 to 5% in the polar one's, 18 to 39% in the tetragonal one's and 7 to 43% in e33.", "In 5 doped zirconias, the standard deviation between two or three quasi-random arrangements was 0 to 1% in the monoclinic phase's mean static permittivity, 1 to 10% in the polar one's, 2 to 7% in the tetragonal one's and 3 to 32% in e33."], "doubts": ["Some of these results are doubtful; see the notes after them."], "phases": {"polar orthorhombic (Pca2₁)": {"mean_static_permittivity": {"r²SCAN+rVV10": 21.9, "r²SCAN": 22.8, "PBEsol": 23.4, "LDA": 22.0}, "static_permittivity_normal_to_the_film": {"r²SCAN+rVV10": 22.0, "r²SCAN": 22.9, "PBEsol": 23.0, "LDA": 21.5}, "static_permittivity_11_22_33": {"r²SCAN+rVV10": [19.4, 24.4, 22.0], "r²SCAN": [19.8, 25.5, 22.9], "PBEsol": [20.7, 26.4, 23.0], "LDA": [19.7, 24.8, 21.5]}, "mean_optical_permittivity": {"r²SCAN+rVV10": 4.73, "r²SCAN": 4.7, "PBEsol": 5.13, "LDA": 5.16}, "e33_C_per_m2": {"r²SCAN+rVV10": -1.69, "r²SCAN": -1.62, "PBEsol": -1.64, "LDA": -1.74}, "e31_C_per_m2": {"r²SCAN+rVV10": -2.08, "r²SCAN": -2.45, "PBEsol": -2.04, "LDA": -1.66}, "e32_C_per_m2": {"r²SCAN+rVV10": -1.54, "r²SCAN": -1.59, "PBEsol": -1.5, "LDA": -1.42}, "e15_C_per_m2": {"r²SCAN+rVV10": -0.37, "r²SCAN": -0.45, "PBEsol": -0.37, "LDA": -0.28}, "e24_C_per_m2": {"r²SCAN+rVV10": 0.56, "r²SCAN": 0.54, "PBEsol": 0.6, "LDA": 0.64}, "d33f_pm_per_V": {"r²SCAN+rVV10": -4.34, "r²SCAN": -4.12, "PBEsol": -4.39, "LDA": -4.52}, "C11_C22_C33_GPa": {"r²SCAN+rVV10": [361, 409, 390], "r²SCAN": [328, 405, 393], "PBEsol": [346, 390, 373], "LDA": [392, 410, 385]}, "C23_C13_C12_GPa": {"r²SCAN+rVV10": [124, 102, 128], "r²SCAN": [123, 90, 115], "PBEsol": [122, 102, 125], "LDA": [131, 120, 147]}, "C44_C55_C66_GPa": {"r²SCAN+rVV10": [97, 92, 132], "r²SCAN": [95, 84, 126], "PBEsol": [90, 85, 124], "LDA": [95, 96, 136]}, "gap_eV": {"r²SCAN+rVV10": 4.97, "r²SCAN": 4.98, "PBEsol": 4.38, "LDA": 4.36, "HSE06": 6.14}, "lattice_constants_A": {"r²SCAN+rVV10": [5.283, 5.069, 5.014], "r²SCAN": [5.299, 5.08, 5.03], "PBEsol": [5.281, 5.068, 5.01], "LDA": [5.234, 5.027, 4.964]}, "what_explains_them_in_r²SCAN+rVV10": {"volume_per_cation_site_A3": 33.57, "density_g_per_cm3": 10.413, "by_element": {"Hf": {"coordination": 6.8, "bond_A": 2.139, "bader_charge_e": 2.74, "mean_born_charge_e": 5.2, "shift_against_O_pm_per_MV_per_cm": 0.7, "shift_against_O_pm_per_percent_of_strain": -1.17}, "O": {"coordination": 3.4, "bond_A": 2.138, "bader_charge_e": -1.37, "mean_born_charge_e": -2.6}}, "mean_stress_in_the_plane_GPa": 4.8, "anions'_mean_polar_shift_A": 0.278, "effective_polar_frequency_per_cm": 300, "ions'_part_of_the_permittivity_33": {"linear": 17.4, "between fields of ±1 MV/cm": 17.4}, "with_the_ions_clamped": {"e33_C_per_m2": 0.6, "C33_GPa": 446}, "ions'_part_of_e33_C_per_m2": {"linear": -2.3, "between strains of ±0.5%": -2.3}}}, "tetragonal (P4₂/nmc)": {"orientation": "It has its fourfold axis in the film's plane.", "mean_static_permittivity": {"r²SCAN+rVV10": 160.3, "r²SCAN": 363.5, "PBEsol": 199.3, "LDA": 101.8}, "static_permittivity_normal_to_the_film": {"r²SCAN+rVV10": 218.7, "r²SCAN": 488.8, "PBEsol": 263.0, "LDA": 133.9}, "static_permittivity's_principal_values": {"r²SCAN+rVV10": [16.4, 218.5, 246.1], "r²SCAN": [16.3, 486.7, 587.3], "PBEsol": [17.4, 262.9, 317.6], "LDA": [17.4, 133.9, 154.1]}, "mean_optical_permittivity": {"r²SCAN+rVV10": 4.73, "r²SCAN": 4.7, "PBEsol": 5.14, "LDA": 5.17}, "gap_eV": {"r²SCAN+rVV10": 5.23, "r²SCAN": 5.27, "PBEsol": 4.59, "LDA": 4.53, "HSE06": 6.37}, "lattice_constants_A": {"r²SCAN+rVV10": [5.283, 5.069, 5.025], "r²SCAN": [5.299, 5.08, 5.039], "PBEsol": [5.281, 5.068, 5.022], "LDA": [5.234, 5.027, 4.977]}, "share_of_Hf_and_Zr_with_eight_bonds_of_those_that_vacancies_allow": {"r²SCAN+rVV10": 1.0, "r²SCAN": 1.0, "PBEsol": 1.0, "LDA": 1.0}, "what_explains_them_in_r²SCAN+rVV10": {"volume_per_cation_site_A3": 33.64, "density_g_per_cm3": 10.389, "by_element": {"Hf": {"coordination": 6.2, "bond_A": 2.13, "bader_charge_e": 2.74, "mean_born_charge_e": 5.24, "shift_against_O_pm_per_MV_per_cm": 17.78}, "O": {"coordination": 3.1, "bond_A": 2.13, "bader_charge_e": -1.37, "mean_born_charge_e": -2.62}}, "mean_stress_in_the_plane_GPa": 4.6, "anions'_mean_tetragonal_shift_along_a_b_c_A": [0.3, 0.0, 0.0], "effective_polar_frequency_per_cm": 100, "ions'_part_of_the_permittivity_33": {"linear": 213.9, "between fields of ±1 MV/cm": 389.7}}}, "monoclinic (P2₁/c)": {"orientation": "It has its long axis (when stress-free) along the film's normal and its twofold axis in the film's plane.", "mean_static_permittivity": {"r²SCAN+rVV10": 17.9, "r²SCAN": 18.4, "PBEsol": 18.9, "LDA": 18.0}, "static_permittivity_normal_to_the_film": {"r²SCAN+rVV10": 14.8, "r²SCAN": 15.2, "PBEsol": 15.5, "LDA": 14.7}, "static_permittivity's_principal_values": {"r²SCAN+rVV10": [14.5, 19.3, 20.0], "r²SCAN": [14.9, 19.9, 20.3], "PBEsol": [15.3, 20.3, 21.2], "LDA": [14.5, 19.2, 20.4]}, "mean_optical_permittivity": {"r²SCAN+rVV10": 4.61, "r²SCAN": 4.57, "PBEsol": 4.98, "LDA": 5.0}, "gap_eV": {"r²SCAN+rVV10": 4.65, "r²SCAN": 4.62, "PBEsol": 4.0, "LDA": 3.99, "HSE06": 5.77}, "lattice_constants_A": {"r²SCAN+rVV10": [5.283, 5.069, 5.204], "r²SCAN": [5.299, 5.08, 5.238], "PBEsol": [5.281, 5.068, 5.221], "LDA": [5.234, 5.027, 5.171]}, "what_explains_them_in_r²SCAN+rVV10": {"angles_deg": [80.9, 90.0, 90.0], "volume_per_cation_site_A3": 34.41, "density_g_per_cm3": 10.159, "by_element": {"Hf": {"coordination": 6.8, "bond_A": 2.134, "bader_charge_e": 2.72, "mean_born_charge_e": 5.13, "shift_against_O_pm_per_MV_per_cm": 0.41}, "O": {"coordination": 3.5, "bond_A": 2.135, "bader_charge_e": -1.36, "mean_born_charge_e": -2.57}}, "mean_stress_in_the_plane_GPa": 3.8, "effective_polar_frequency_per_cm": 337, "ions'_part_of_the_permittivity_33": {"linear": 10.4, "between fields of ±1 MV/cm": 10.4}}}}, "changes": {"from": "HfO2, as a (001) film at 0% biaxial strain", "the polar phase's static permittivity normal to the film": {"r²SCAN+rVV10": 0.7, "r²SCAN": 0.9, "PBEsol": 0.8, "LDA": 0.6, "methods_agree_on_the_sign": "yes"}, "the polar phase's e33, in C/m²": {"r²SCAN+rVV10": -0.29, "r²SCAN": -0.34, "PBEsol": -0.3, "LDA": -0.27, "methods_agree_on_the_sign": "yes"}, "the polar phase's d33 with its plane clamped, in pm/V": {"r²SCAN+rVV10": -0.92, "r²SCAN": -1.01, "PBEsol": -0.97, "LDA": -0.88, "methods_agree_on_the_sign": "yes"}, "the tetragonal phase's static permittivity normal to the film, with its fourfold axis in the film's plane": {"r²SCAN+rVV10": 91.1, "r²SCAN": 294.0, "PBEsol": 118.7, "LDA": 40.8, "methods_agree_on_the_sign": "yes"}, "the monoclinic phase's static permittivity normal to the film, with its long axis (when stress-free) along the film's normal and its twofold axis in the film's plane": {"r²SCAN+rVV10": 0.3, "r²SCAN": 0.3, "PBEsol": 0.3, "LDA": 0.2, "methods_agree_on_the_sign": "too close to tell"}}, "r²SCAN+rVV10_structure_of_the_polar_phase": {"cell_A": [[10.566, 0.0, 0.0], [0.0, 10.138, 0.0], [-0.001, -0.002, 10.027]], "fractional_positions": {"Hf": "0.9839 0.9917 0.0001; 0.9839 0.9917 0.5001; 0.0161 0.7583 0.7501; 0.0161 0.7583 0.2501; 0.9839 0.4917 0.0001; 0.9839 0.4917 0.5001; 0.0161 0.2583 0.7501; 0.0161 0.2583 0.2501; 0.7661 0.9917 0.7501; 0.7661 0.9917 0.2501; 0.7339 0.7583 0.0001; 0.7339 0.7583 0.5001; 0.7661 0.4917 0.7501; 0.7661 0.4917 0.2501; 0.7339 0.2583 0.0001; 0.7339 0.2583 0.5001; 0.4839 0.9917 0.0001; 0.4839 0.9917 0.5001; 0.5161 0.7583 0.7501; 0.5161 0.7583 0.2501; 0.4839 0.4917 0.0001; 0.4839 0.4917 0.5001; 0.5161 0.2583 0.7501; 0.5161 0.2583 0.2501; 0.2661 0.9917 0.7501; 0.2661 0.9917 0.2501; 0.2339 0.7583 0.0001; 0.2339 0.7583 0.5001; 0.2661 0.4917 0.7501; 0.2661 0.4917 0.2501; 0.2339 0.2583 0.0001; 0.2339 0.2583 0.5001", "O": "0.8653 0.8562 0.8751; 0.8847 0.8562 0.6251; 0.8653 0.8562 0.3751; 0.8847 0.8562 0.1251; 0.9337 0.5900 0.8195; 0.8164 0.5900 0.5694; 0.9337 0.5900 0.3195; 0.8164 0.5900 0.0694; 0.8653 0.3562 0.8751; 0.8847 0.3562 0.6251; 0.8653 0.3562 0.3751; 0.8847 0.3562 0.1251; 0.9337 0.0900 0.8195; 0.8164 0.0900 0.5694; 0.9337 0.0900 0.3195; 0.8164 0.0900 0.0694; 0.6153 0.8938 0.8752; 0.6347 0.8938 0.6252; 0.6153 0.8938 0.3752; 0.6347 0.8938 0.1252; 0.6836 0.6600 0.8194; 0.5663 0.6600 0.5695; 0.6836 0.6600 0.3194; 0.5663 0.6600 0.0695; 0.6153 0.3938 0.8752; 0.6347 0.3938 0.6252; 0.6153 0.3938 0.3752; 0.6347 0.3938 0.1252; 0.6836 0.1600 0.8194; 0.5663 0.1600 0.5695; 0.6836 0.1600 0.3194; 0.5663 0.1600 0.0695; 0.3653 0.8562 0.8751; 0.3847 0.8562 0.6251; 0.3653 0.8562 0.3751; 0.3847 0.8562 0.1251; 0.4337 0.5900 0.8195; 0.3164 0.5900 0.5694; 0.4337 0.5900 0.3195; 0.3164 0.5900 0.0694; 0.3653 0.3562 0.8751; 0.3847 0.3562 0.6251; 0.3653 0.3562 0.3751; 0.3847 0.3562 0.1251; 0.4337 0.0900 0.8195; 0.3164 0.0900 0.5694; 0.4337 0.0900 0.3195; 0.3164 0.0900 0.0694; 0.1153 0.8938 0.8752; 0.1347 0.8938 0.6252; 0.1153 0.8938 0.3752; 0.1347 0.8938 0.1252; 0.1836 0.6600 0.8194; 0.0663 0.6600 0.5695; 0.1836 0.6600 0.3194; 0.0663 0.6600 0.0695; 0.1153 0.3938 0.8752; 0.1347 0.3938 0.6252; 0.1153 0.3938 0.3752; 0.1347 0.3938 0.1252; 0.1836 0.1600 0.8194; 0.0663 0.1600 0.5695; 0.1836 0.1600 0.3194; 0.0663 0.1600 0.0695"}}, "notes_on_the_results": {"doubts": ["The tetragonal phase's ions don't respond linearly to fields of ±1 MV/cm in r²SCAN+rVV10, so its linear values may hold only for much smaller ones.", "The methods disagree widely on the tetragonal phase's mean static permittivity: from 101.8 to 363.5."]}, "run_times": ["one phase's search with PET-MAD, and its r²SCAN+rVV10 relaxations in our DFT code, 3 runs (96 atoms): 83 to 106 s each on 4 vCPUs (AMD EPYC).", "one phase's r²SCAN+rVV10 relaxations in our DFT code as a clamped film, with starts and steps from PET-MAD, 3 runs (96 atoms): 67 to 405 s each on 4 vCPUs (AMD EPYC).", "r²SCAN+rVV10 relaxations and responses to fields and strains, for 3 phases, in our DFT code (96 atoms): 6,210 s on 8 vCPUs (AMD EPYC).", "the phases relaxed again in r²SCAN, in our DFT code, with steps from PET-MAD (96 atoms): 257 s on 4 vCPUs (AMD EPYC).", "r²SCAN relaxations and responses to fields and strains, for 3 phases, in our DFT code (96 atoms): 4,429 s on 8 vCPUs (AMD EPYC).", "the phases relaxed again in PBEsol, in our DFT code, with steps from PET-MAD (96 atoms): 181 s on 4 vCPUs (AMD EPYC).", "PBEsol relaxations and responses to fields and strains, for 3 phases, in our DFT code (96 atoms): 2,855 s on 8 vCPUs (AMD EPYC).", "the phases relaxed again in LDA, in our DFT code, with steps from PET-MAD (96 atoms): 232 s on 4 vCPUs (AMD EPYC).", "LDA relaxations and responses to fields and strains, for 3 phases, in our DFT code (96 atoms): 3,305 s on 8 vCPUs (AMD EPYC).", "HSE06 single points in our DFT code, with a search for lower electronic states (96 atoms): 30 s on one H200."]}